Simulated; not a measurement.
{"formula": "Co5NiGa6", "space_group": "Cmmm", "property": "magnetic ground state among collinear orders", "method": {"name": "r²SCAN", "program": "dft", "known_error": "On metals of V to Ni other than oxides and halides in our tests, it told rightly whether a magnet has a net moment or is an antiferromagnet in 82 of 96, made strong magnets' net moments 14% too large on average, and gave moments to 13 of 22 that have no magnetic order. Its competing phases and elements may have used any of our builds. Put on one zero, their energies agreed within 0.13 meV per atom in nine of ten, but about one magnetic run in fifty ended in another state."}, "notes": ["The moments are spins alone, and a site's is that within a sphere whose radius is about 0.4 of its atom's shortest bond.", "A label such as Co1 counts that element's sites, in the structure's order.", "The polarisation is averaged over about 0.1 eV.", "Moments that are too large can reverse the polarisation's sign, as they do in iron.", "r²SCAN puts the magnetic metals Cr, Fe and Co too low in energy beside many of their compounds, so one that has been made can seem unstable, most of all where that element is among its competing phases.", "In our tests r²SCAN made most magnetic metals' net moments too large, a few by over half. A weak moment can be several times too large, and even a large one may not be real."], "caution": "Some of these results are doubtful; see the notes after them.", "values": {"magnetic_order": "ferrimagnetic", "kind_of_order_is_decided_in_this_method": true, "net_moment_μB_per_formula_unit": 0.01, "magnetisation_T": 0.001, "site_moments_μB": {"Co1": 1.06, "Co2": 0.62, "Co3": -1.06, "Ni": -0.11}, "spin_polarisation_at_fermi_level_percent": 3, "list_of_orders": [{"order": "the ground state's order (spins opposed in none of the Co1–Co2 pairs at 2.85 Å and all of the Co2–Co3 pairs at 2.87 Å)", "energy_meV_per_magnetic_atom": -21}, {"order": "spins opposed in half of the Co1–Co2 pairs at 2.85 Å and none of the Co2–Co3 pairs at 2.87 Å", "energy_meV_per_magnetic_atom": -16.5}, {"order": "spins opposed in half of the Co1–Co2 pairs at 2.85 Å and all of the Co2–Co3 pairs at 2.87 Å", "energy_meV_per_magnetic_atom": -1.5}, {"order": "parallel spins", "energy_meV_per_magnetic_atom": 0}, {"order": "spins opposed in all of the Co1–Co2 pairs at 2.85 Å and none of the Co2–Co3 pairs at 2.87 Å", "energy_meV_per_magnetic_atom": 14.4}]}, "structure": {"cell": {"a": 4.085, "b": 12.262, "c": 5.638}, "sites": [["Co", "2a", 0, 0, 0], ["Co", "4i", 0, 0.3338, 0], ["Co", "4j", 0, 0.3359, 0.5], ["Ni", "2d", 0, 0, 0.5], ["Ga", "4l", 0, 0.5, 0.246], ["Ga", "8n", 0, 0.168, 0.2479]], "relaxed_in": "r²SCAN", "starting_structure": "a calculated one from the Alexandria database"}, "ground_state": {"method": "r²SCAN", "program": "dft", "energy_above_hull_meV_per_atom": 9}, "notes_on_the_results": {"notes": ["By their coarse meshes of k-points, the list's energies can be several meV off.", "Spins are opposed in all of the Co2–Co3 pairs at 2.82 Å and in none of the Co1–Co2 pairs at 2.89 Å.", "This is the lowest state found from 30 collinear starts. The list's distances and energies, per Co, are from rougher runs with fewer k-points, on the structure relaxed from parallel spins. With the two compared states relaxed and with the full k-points, this state lies 29 meV per Co below parallel spins. The list leaves out further states, from +10.2 up."]}}